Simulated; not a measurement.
{"material": "amorphous Zn₅₀Mg₂₉Ge₁₆Sn₅ oxide", "family": "amorphous oxide semiconductors", "design": {"base": "Zn", "second": "Mg", "second_percent": 29, "third": "Ge", "third_percent": 16, "fourth": "Sn", "fourth_percent": 5}, "nominal_atomic_percent": {"Ge": 7.24, "Mg": 13.12, "O": 54.75, "Sn": 2.26, "Zn": 22.62}, "method": "One cell of this glass, which learned potentials quenched from the melt and DFT then relaxed. One cell's values scatter about the glass's. Springs kept the hot anions from pairing. So fast a quench leaves more disorder than a real glass has, and the composition may really crystallise or unmix. VASP then calculated the cells in r²SCAN+rVV10 at one k-point, without spin. A cell counts as relaxed if no force is over 0.15 eV/Å. A learned potential proposes how the ions follow a strain or a field, and directions in which it slides are pinned. That can leave one cell's modulus a fifth too high. The moduli are Voigt's averages, an upper bound. Neighbours are counted within 1.32 times the cation's usual distance to its three nearest anions, and their means are over the cations. The mean bond length averages each kind of bond's median. The formation energy is from the elements' crystals and molecules, whose runs had their own cutoff and k-meshes, with no correction. The electrons' responses are plain r²SCAN's. The spectrum is of independent electrons on a finer mesh, with the empty bands raised by HSE06's shift. Tauc's line is fitted where α is 30,000 to 200,000 per cm, and no gap is given where it ends well below the cells' lowest transitions. The index is at 633 nm, from ε∞ in a finite field, with that spectrum's dispersion.", "check_against_measurements": {"summary": "Against measurements on dense films and bulk glasses of oxides and oxynitrides, this method's mean error, and its root-mean-square error in a change, were: density 1% low and 5% (45 cases); Young's modulus 18% low and 21% (29 cases); index 1% high and 3% (34 cases); dielectric constant κ 3% low and 37% (76 cases); Tauc gap 13% low and 23% (31 cases, and 1 with no value). Over amorphous materials of all sorts, they were 1% high and 2% for 50 bond lengths, and 1% high and 13% for 53 coordination numbers. No formation energy or thermal conductivity was compared.", "properties": {"density": {"bar": "met", "least_change_taken_as_resolved": "12%"}, "Young's modulus": {"bar": "missed, with an error in a change of 21% (23% among films), against a bar of 11% and 64% for predicting no change", "least_change_taken_as_resolved": "26%"}, "refractive index": {"bar": "missed, with an error in a change of 4.1% among films, against a bar of 3.5% and 19% for predicting no change", "least_change_taken_as_resolved": "7%"}, "dielectric constant κ": {"bar": "missed, with an error in a change of 37% (45% among films), against a bar of 15% and 90% for predicting no change", "least_change_taken_as_resolved": "57%"}, "mean bond length": {"bar": "missed, with an error in a change of 2.7% among films, against a bar of 2% and 22% for predicting no change", "least_change_taken_as_resolved": "4%"}, "mean coordination number": {"bar": "missed, with an error in a change of 13% (15% among films), against a bar of 10% and 69% for predicting no change", "least_change_taken_as_resolved": "17%"}}}, "atoms_in_the_cell": {"Ge": 7, "Mg": 13, "O": 53, "Sn": 2, "Zn": 22}, "density_g_per_cm3": 4.651, "youngs_modulus_gpa": 81.684, "mean_coordination": 4.25, "mean_bond_length_angstrom": 1.957, "formation_energy_ev_per_atom": -1.972, "bulk_modulus_gpa": 84.671, "shear_modulus_gpa": 30.497, "failures": [], "structure_from_the_learned_potential": {"cubic_cell_side_angstrom": 10.652, "positions_angstrom": {"Ge": [[8.268, 1.382, 4.458], [0.046, 4.149, 4.128], [6.418, 2.688, 0.536], [1.398, 9.34, 3.139], [3.115, 0.104, 6.379], [6.484, 7.926, 6.458], [7.225, 8.315, 2.449]], "Mg": [[5.206, 10.278, 0.946], [5.746, 10.156, 8.339], [4.668, 5.85, 4.928], [3.791, 4.824, 0.052], [0.463, 0.741, 5.158], [9.293, 2.473, 1.485], [1.074, 8.603, 7.644], [9.13, 3.695, 9.097], [9.604, 10.13, 2.11], [5.892, 9.826, 4.659], [8.06, 6.141, 4.364], [1.46, 7.891, 0.4], [4.063, 7.366, 2.157]], "O": [[5.417, 5.782, 10.075], [2.984, 7.124, 8.144], [4.53, 5.622, 2.893], [0.631, 2.783, 5.152], [9.231, 0.322, 5.568], [3.602, 0.427, 1.55], [7.259, 3.397, 9.787], [4.768, 9.272, 9.969], [10.345, 3.447, 10.544], [8.562, 2.967, 5.184], [1.557, 5.049, 3.802], [4.776, 3.204, 0.67], [8.238, 4.798, 7.625], [7.637, 9.863, 8.952], [6.575, 1.056, 4.316], [1.57, 0.324, 3.657], [6.487, 5.045, 4.666], [9.804, 5.459, 4.89], [9.677, 0.728, 0.5], [3.755, 2.782, 3.979], [6.12, 7.319, 8.062], [3.222, 6.957, 0.394], [7.682, 6.591, 2.456], [3.258, 4.954, 6.065], [5.345, 7.696, 5.161], [1.407, 9.184, 9.53], [0.472, 3.975, 7.816], [4.154, 0.113, 4.942], [3.876, 9.876, 7.644], [2.991, 4.117, 8.931], [7.693, 9.11, 3.919], [0.757, 9.446, 1.503], [9.751, 9.007, 7.407], [7.349, 3.424, 1.846], [5.728, 2.968, 6.792], [5.543, 8.725, 2.185], [8.328, 8.892, 1.193], [8.623, 6.596, 9.747], [0.266, 6.581, 1.389], [5.315, 1.338, 8.956], [6.64, 0.953, 0.809], [2.088, 1.31, 9.864], [8.853, 1.952, 8.003], [2.501, 8.001, 3.165], [10.104, 3.846, 2.565], [6.591, 9.677, 6.531], [8.098, 7.273, 5.999], [2.35, 3.89, 1.116], [9.219, 1.141, 3.04], [1.481, 10.134, 6.311], [0.617, 6.713, 7.19], [2.962, 1.831, 6.777], [10.597, 8.582, 3.92]], "Sn": [[4.456, 7.381, 9.414], [2.069, 5.407, 7.592]], "Zn": [[9.893, 2.953, 6.673], [9.562, 6.01, 6.898], [3.396, 0.984, 3.308], [8.813, 0.068, 7.564], [9.234, 8.903, 5.402], [8.05, 10.647, 10.567], [3.148, 2.075, 0.707], [9.068, 6.858, 0.907], [0.796, 6.773, 3.358], [6.286, 4.754, 2.701], [3.081, 10.307, 9.383], [3.138, 4.263, 2.835], [7.05, 5.576, 9.102], [1.254, 3.01, 9.402], [7.175, 4.072, 6.145], [4.162, 2.666, 8.148], [6.889, 2.18, 8.228], [8.634, 8.184, 8.765], [0.646, 0.086, 10.462], [2.575, 3.252, 5.49], [0.561, 4.66, 1.114], [5.209, 2.139, 5.149]]}}, "structure_relaxed_by_dft": {"cubic_cell_side_angstrom": 10.613, "positions_angstrom": {"Ge": [[8.25, 1.394, 4.435], [0.028, 4.124, 4.126], [6.397, 2.677, 0.532], [1.421, 9.313, 3.125], [3.111, 0.096, 6.343], [6.45, 7.903, 6.434], [7.188, 8.281, 2.434]], "Mg": [[5.187, 10.248, 0.937], [5.727, 10.122, 8.316], [4.633, 5.849, 4.889], [3.773, 4.819, 0.074], [0.456, 0.734, 5.124], [9.277, 2.442, 1.472], [1.073, 8.567, 7.588], [9.108, 3.72, 9.062], [9.592, 10.059, 2.117], [5.872, 9.798, 4.63], [8.004, 6.111, 4.34], [1.43, 7.841, 0.373], [4.025, 7.352, 2.152]], "O": [[5.409, 5.777, 10.097], [2.969, 7.101, 8.121], [4.502, 5.614, 2.867], [0.633, 2.763, 5.149], [9.194, 0.342, 5.571], [3.566, 0.408, 1.515], [7.234, 3.407, 9.745], [4.763, 9.238, 9.933], [10.302, 3.427, 10.51], [8.55, 2.997, 5.141], [1.55, 5.024, 3.822], [4.757, 3.2, 0.685], [8.212, 4.782, 7.583], [7.605, 9.803, 8.922], [6.555, 1.069, 4.29], [1.564, 0.352, 3.622], [6.434, 5.027, 4.649], [9.775, 5.497, 4.829], [9.649, 0.707, 0.51], [3.755, 2.782, 3.955], [6.088, 7.264, 8.031], [3.185, 6.923, 0.4], [7.631, 6.548, 2.441], [3.277, 4.936, 6.047], [5.314, 7.688, 5.124], [1.396, 9.132, 9.47], [0.466, 3.983, 7.796], [4.147, 0.119, 4.906], [3.879, 9.83, 7.608], [2.984, 4.12, 8.914], [7.66, 9.086, 3.902], [0.788, 9.395, 1.479], [9.717, 8.954, 7.379], [7.339, 3.409, 1.845], [5.712, 2.941, 6.789], [5.507, 8.701, 2.17], [8.306, 8.844, 1.181], [8.622, 6.52, 9.699], [0.26, 6.559, 1.408], [5.311, 1.334, 8.962], [6.629, 0.944, 0.835], [2.081, 1.301, 9.802], [8.843, 1.947, 7.993], [2.502, 7.959, 3.223], [10.07, 3.809, 2.556], [6.568, 9.658, 6.51], [8.055, 7.243, 5.966], [2.333, 3.873, 1.114], [9.229, 1.121, 3.038], [1.477, 10.078, 6.259], [0.631, 6.692, 7.107], [2.948, 1.82, 6.766], [10.53, 8.599, 3.876]], "Sn": [[4.439, 7.352, 9.391], [2.069, 5.393, 7.556]], "Zn": [[9.861, 2.938, 6.657], [9.518, 6.016, 6.858], [3.393, 1.001, 3.271], [8.794, 0.058, 7.554], [9.191, 8.883, 5.386], [8.026, 10.582, 10.539], [3.12, 2.076, 0.692], [9.018, 6.787, 0.914], [0.745, 6.751, 3.408], [6.239, 4.723, 2.678], [3.066, 10.257, 9.344], [3.103, 4.264, 2.835], [7.007, 5.534, 9.077], [1.248, 3.001, 9.364], [7.135, 4.069, 6.129], [4.144, 2.654, 8.145], [6.886, 2.162, 8.201], [8.598, 8.13, 8.741], [0.648, 0.071, 10.418], [2.575, 3.237, 5.473], [0.552, 4.646, 1.119], [5.201, 2.156, 5.126]]}}, "run_times": ["melt and quench on the learned potential PET-MAD-S 1.6 (with VASP's single points, to correct its pressure), 6 runs (97 to 102 atoms): 1,972 to 5,043 s each on 16 vCPUs (AMD EPYC, Intel Xeon).", "r²SCAN+rVV10 relaxation in VASP, 6 runs (97 to 102 atoms): 547 to 1,089 s each on 16 vCPUs (AMD EPYC, Intel Xeon).", "r²SCAN response to a field in VASP, 4 runs (97 to 102 atoms): 1,109 to 3,006 s each on 16 vCPUs (AMD EPYC, Intel Xeon).", "r²SCAN+rVV10 force constants in VASP, 4 runs (97 to 102 atoms): 1,483 to 1,886 s each on 16 vCPUs (AMD EPYC, Intel Xeon).", "r²SCAN+rVV10 elastic constants in VASP, 6 runs (97 to 102 atoms): 2,051 to 2,689 s each on 16 vCPUs (AMD EPYC, Intel Xeon).", "HSE06 levels in VASP, 4 runs (97 to 102 atoms): 201 to 311 s each on 16 vCPUs (AMD EPYC, Intel Xeon).", "r²SCAN optical spectrum in VASP, 4 runs (97 to 102 atoms): 1,730 to 2,908 s each on 16 vCPUs (AMD EPYC)."]}